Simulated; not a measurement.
{"material": "amorphous Si₇₇Zn₂₃ oxide", "family": "silicate glasses and oxynitrides", "design": {"base": "Si", "second": "Zn", "second_percent": 23, "third": null, "third_percent": 0, "fourth": null, "fourth_percent": 0, "nitrogen": 0}, "nominal_atomic_percent": {"O": 63.9, "Si": 27.8, "Zn": 8.3}, "method": "One cell of this glass, which learned potentials quenched from the melt and DFT then relaxed. One cell's values scatter about the glass's. Springs kept the hot anions from pairing. So fast a quench leaves more disorder than a real glass has, and the composition may really crystallise or unmix. VASP then calculated the cells in r²SCAN+rVV10 at one k-point, without spin. A learned potential proposes how the ions follow a strain or a field, and directions in which it slides are pinned. That can leave one cell's modulus a fifth too high. The moduli are Voigt's averages, an upper bound. Neighbours are counted within 1.32 times the cation's usual distance to its three nearest anions, and their means are over the cations. The mean bond length averages each kind of bond's median. The formation energy is from the elements' crystals and molecules, with no correction. The electrons' responses are plain r²SCAN's. The spectrum is of independent electrons on a finer mesh, with the empty bands raised by HSE06's shift. Tauc's line is fitted where α is 30,000 to 200,000 per cm, and no gap is given where it ends well below the cells' lowest transitions. The index is at 633 nm, from ε∞ in a finite field, with that spectrum's dispersion.", "check_against_measurements": {"summary": "Against measurements on dense films and bulk glasses of oxides and oxynitrides, this method's mean error, and its root-mean-square error in a change, were: density 1% low and 5% (45 cases); Young's modulus 18% low and 21% (29 cases); index 1% high and 3% (34 cases); dielectric constant κ 3% low and 37% (76 cases); Tauc gap 13% low and 23% (31 cases, and 1 with no value). Over amorphous materials of all sorts, they were 1% high and 2% for 50 bond lengths, and 1% high and 13% for 53 coordination numbers. No formation energy or thermal conductivity was compared.", "properties": {"density": {"bar": "met", "least_change_taken_as_resolved": "12%"}, "Young's modulus": {"bar": "missed, with an error in a change of 21% (23% among films), against a bar of 11% and 64% for predicting no change", "least_change_taken_as_resolved": "26%"}, "refractive index": {"bar": "missed, with an error in a change of 4.1% among films, against a bar of 3.5% and 19% for predicting no change", "least_change_taken_as_resolved": "7%"}, "dielectric constant κ": {"bar": "missed, with an error in a change of 37% (45% among films), against a bar of 15% and 90% for predicting no change", "least_change_taken_as_resolved": "45%"}, "Tauc gap": {"bar": "missed, with an error in a change of 23%, against a bar of 9% and 39% for predicting no change", "least_change_taken_as_resolved": "26%"}, "mean bond length": {"bar": "missed, with an error in a change of 2.7% among films, against a bar of 2% and 22% for predicting no change", "least_change_taken_as_resolved": "4%"}, "mean coordination number": {"bar": "missed, with an error in a change of 13% (15% among films), against a bar of 10% and 69% for predicting no change", "least_change_taken_as_resolved": "17%"}}}, "atoms_in_the_cell": {"O": 65, "Si": 28, "Zn": 9}, "density_g_per_cm3": 2.605, "youngs_modulus_gpa": 55.411, "mean_coordination": 3.892, "mean_bond_length_angstrom": 1.708, "formation_energy_ev_per_atom": -2.678, "bulk_modulus_gpa": 35.02, "shear_modulus_gpa": 22.41, "failures": [], "structure_from_the_learned_potential": {"cubic_cell_side_angstrom": 11.71, "positions_angstrom": {"O": [[4.614, 1.954, 5.266], [10.376, 3.178, 1.878], [0.229, 3.343, 6.843], [7.892, 9.167, 10.729], [4.061, 4.734, 9.982], [10.795, 11.074, 7.605], [11.67, 8.092, 5.943], [8.823, 7.019, 9.367], [10.354, 8.642, 3.736], [8.735, 6.574, 2.671], [8.241, 7.544, 4.969], [2.51, 3.523, 5.46], [2.495, 0.295, 10.198], [8.546, 3.731, 0.012], [5.87, 4.069, 0.146], [5.015, 3.667, 7.662], [6.111, 8.883, 3.956], [0.33, 9.63, 1.103], [11.422, 11.126, 10.778], [3.701, 8.169, 3.104], [2.381, 4.311, 7.972], [7.162, 9.586, 6.208], [9.562, 10.388, 0.687], [1.054, 5.659, 6.012], [9.992, 1.565, 11.643], [11.633, 1.581, 9.528], [6.34, 7.255, 8.662], [7.532, 0.052, 4.618], [3.086, 7.77, 5.493], [9.272, 0.249, 9.528], [5.896, 7.285, 6.131], [4.227, 2.286, 10.794], [11.453, 3.217, 4.225], [10.382, 6.048, 7.075], [5.67, 11.673, 6.51], [8.218, 11.68, 7.202], [7.579, 6.129, 0.386], [10.657, 1.297, 5.883], [11.452, 10.643, 5.119], [2.551, 5.445, 2.973], [3.644, 3.052, 3.107], [10.543, 6.204, 4.527], [9.606, 4.143, 8.67], [5.369, 0.249, 2.541], [8.051, 1.915, 1.813], [7.144, 4.995, 9.834], [5.979, 7.024, 2.224], [9.5, 3.736, 6.02], [4.668, 11.558, 11.588], [4.748, 0.566, 8.897], [7.064, 11.047, 0.787], [4.265, 6.112, 7.69], [4.401, 8.869, 7.922], [1.251, 3.331, 2.033], [10.485, 8.64, 10.672], [0.12, 1.049, 2.776], [3.496, 10.389, 4.671], [1.312, 0.389, 6.882], [7.846, 8.611, 1.515], [9.072, 9.468, 8.492], [3.314, 4.174, 0.724], [4.795, 4.69, 4.904], [5.132, 9.508, 1.489], [7.786, 5.437, 7.353], [1.339, 9.053, 3.878]], "Si": [[11.641, 9.109, 4.657], [10.837, 2.862, 5.64], [9.09, 8.553, 9.814], [2.923, 8.935, 4.388], [7.527, 6.202, 8.867], [1.598, 4.231, 6.549], [10.55, 0.729, 10.417], [3.941, 3.303, 4.671], [2.68, 4.067, 2.219], [9.352, 4.809, 7.251], [7.297, 4.681, 11.421], [4.368, 3.801, 11.3], [10.943, 9.854, 11.683], [4.008, 0.735, 10.384], [9.193, 2.563, 0.959], [6.862, 8.328, 5.27], [5.468, 11.07, 1.186], [5.221, 8.408, 2.661], [9.471, 7.27, 3.926], [3.934, 4.661, 8.39], [11.669, 2.638, 2.686], [11.383, 6.506, 5.891], [9.302, 11.038, 8.194], [8.065, 9.83, 0.491], [5.116, 7.517, 7.606], [7.526, 7.043, 1.69], [7.175, 11.217, 6.046], [11.569, 0.005, 6.333]], "Zn": [[1.46, 0.473, 8.726], [5.922, 5.037, 6.378], [4.565, 0.173, 4.383], [0.392, 11.157, 2.073], [3.345, 6.261, 4.403], [5.017, 1.732, 7.234], [4.802, 10.629, 7.929], [7.272, 0.785, 2.959], [11.045, 3.089, 8.755]]}}, "structure_relaxed_by_dft": {"cubic_cell_side_angstrom": 11.546, "positions_angstrom": {"O": [[4.852, 2.127, 5.199], [10.237, 3.037, 1.987], [0.23, 3.234, 6.764], [7.829, 8.953, 10.637], [4.017, 4.789, 9.887], [10.61, 10.907, 7.522], [11.479, 7.94, 5.764], [8.714, 6.815, 9.286], [10.08, 8.372, 3.564], [8.475, 6.257, 2.593], [7.989, 7.324, 4.847], [2.569, 3.365, 5.462], [3.036, 0.004, 9.322], [8.487, 3.731, 0.062], [5.764, 3.746, 0.08], [4.984, 3.868, 7.535], [5.889, 8.811, 3.929], [0.493, 9.295, 1.098], [11.452, 10.924, 10.72], [3.491, 8.123, 2.994], [2.322, 4.239, 7.922], [7.133, 9.467, 6.098], [9.54, 10.141, 0.745], [1.089, 5.533, 5.869], [10.051, 1.651, 11.429], [0.096, 1.452, 9.338], [6.192, 7.088, 8.615], [7.421, 0.192, 4.678], [2.885, 7.9, 5.405], [9.228, 0.131, 9.538], [5.722, 7.25, 6.119], [3.71, 2.324, 10.637], [11.46, 3.057, 4.192], [10.309, 5.912, 7.03], [5.463, 11.496, 6.42], [7.981, 11.541, 7.284], [7.233, 6.004, 0.315], [10.349, 1.256, 5.798], [10.903, 10.435, 4.986], [2.289, 5.345, 3.079], [3.656, 3.082, 3.066], [10.326, 5.989, 4.464], [9.449, 3.952, 8.534], [5.376, 0.322, 2.544], [7.939, 1.777, 1.634], [7.027, 4.776, 9.642], [5.753, 6.929, 2.211], [9.364, 3.702, 5.861], [4.671, 0.032, 11.435], [5.289, 0.963, 8.915], [7.036, 10.867, 0.785], [3.944, 6.258, 7.675], [4.414, 8.943, 7.929], [1.291, 3.153, 1.921], [10.428, 8.474, 10.492], [0.206, 0.857, 2.702], [3.314, 10.478, 4.322], [1.234, 0.264, 6.539], [7.722, 8.423, 1.576], [8.911, 9.251, 8.362], [3.287, 4.337, 0.785], [4.653, 4.852, 4.822], [5.011, 9.455, 1.44], [7.697, 5.381, 7.222], [1.157, 9.155, 3.73]], "Si": [[11.283, 8.952, 4.51], [10.685, 2.788, 5.545], [9.008, 8.352, 9.695], [2.767, 8.997, 4.24], [7.396, 6.051, 8.762], [1.6, 4.111, 6.473], [10.563, 0.658, 10.307], [3.98, 3.367, 4.618], [2.603, 4.049, 2.229], [9.232, 4.701, 7.151], [7.141, 4.505, 11.234], [4.204, 3.784, 11.154], [10.928, 9.619, 0.022], [4.182, 0.864, 10.127], [9.135, 2.511, 0.933], [6.694, 8.228, 5.2], [5.453, 11.002, 1.184], [5.035, 8.345, 2.604], [9.222, 6.996, 3.822], [3.839, 4.758, 8.298], [0.046, 2.446, 2.656], [11.229, 6.348, 5.778], [9.132, 10.839, 8.156], [8.023, 9.632, 0.548], [4.967, 7.528, 7.614], [7.288, 6.867, 1.655], [7.015, 11.092, 6.052], [11.262, 11.495, 6.159]], "Zn": [[1.465, 0.364, 8.397], [5.882, 5.139, 6.226], [4.597, 0.288, 4.404], [0.689, 10.709, 2.281], [3.133, 6.304, 4.408], [5.19, 1.906, 7.176], [4.597, 10.752, 8.062], [7.267, 0.849, 2.996], [10.956, 3.0, 8.688]]}}, "run_times": ["melt and quench on the learned potential PET-MAD-S 1.6 (with VASP's single points, to correct its pressure), 6 runs (100 to 102 atoms): 5,535 to 7,750 s each on 4 vCPUs (AMD EPYC).", "r²SCAN+rVV10 relaxation in VASP, 6 runs (100 to 102 atoms): 490 to 3,012 s each on 16 vCPUs (AMD EPYC).", "r²SCAN response to a field in VASP, 4 runs (100 to 102 atoms): 1,137 to 1,739 s each on 16 vCPUs (AMD EPYC).", "r²SCAN response to a field in VASP (again, by damped steps, as the Born charges had missed their sum rule), 3 runs (100 to 102 atoms): 1,058 to 3,068 s each on 16 vCPUs (AMD EPYC, Intel Xeon).", "r²SCAN+rVV10 force constants in VASP, 4 runs (100 to 102 atoms): 1,369 to 2,055 s each on 16 vCPUs (AMD EPYC, Intel Xeon).", "r²SCAN+rVV10 elastic constants in VASP, 6 runs (100 to 102 atoms): 1,628 to 2,989 s each on 16 vCPUs (AMD EPYC).", "HSE06 levels in VASP, 4 runs (100 to 102 atoms): 211 to 262 s each on 16 vCPUs (AMD EPYC, Intel Xeon).", "r²SCAN optical spectrum in VASP, 4 runs (100 to 102 atoms): 420 to 949 s each on 16 vCPUs (AMD EPYC, Intel Xeon)."]}